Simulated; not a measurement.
{"formula": "Ca2InSn", "space_group": "P2_1/m", "property": "electric field gradients and quadrupole couplings", "method": {"name": "r²SCAN", "program": "dft", "known_error": "In our tests on 74 crystals, 83 quadrupole couplings of various elements lay typically 10% from the measured ones, and within 25% four times in five, though small ones can be far off."}, "notes": ["The gradients are for atoms at rest. Vzz is the tensor's principal value of largest size. A coupling is the size of eQVzz/h, for the isotope's tabulated quadrupole moment Q (Stone, IAEA, INDC(NDS)-0833, 2021). A site's number counts its element's sites in the structure's order.", "Spin–orbit coupling is left out, which can move the gradients at and beside In and Sn. In our tests it moved some heavy elements' by next to nothing, and Bi's in Bi₂Se₃ by over half."], "caution": "Some of these results are doubtful; see the notes after them.", "values": {"sites": {"Ca1": {"Vzz_1e21_V_per_m2": 0.61, "asymmetry": 0.45, "isotope": "43Ca", "quadrupole_coupling_size_MHz": 0.604, "highest_NQR_line_MHz": 0.127}, "Ca2": {"Vzz_1e21_V_per_m2": 0.66, "asymmetry": 0.32, "isotope": "43Ca", "quadrupole_coupling_size_MHz": 0.654, "highest_NQR_line_MHz": 0.139}, "In": {"Vzz_1e21_V_per_m2": 5.04, "asymmetry": 0.27, "Vzz_axis": "along b", "isotope": "115In", "quadrupole_coupling_size_MHz": 94.1, "highest_NQR_line_MHz": 15.6}, "Sn": {"Vzz_1e21_V_per_m2": 3.03, "asymmetry": 0.18}}}, "structure": {"cell": {"a": 6.269, "b": 4.533, "c": 9.1, "beta": 107.78}, "sites": [["Ca", "2e", 0.201, 0.25, 0.4284], ["Ca", "2e", 0.7116, 0.25, 0.9332], ["In", "2e", 0.6239, 0.25, 0.29], ["Sn", "2e", 0.1375, 0.25, 0.7887]], "relaxed_in": "r²SCAN", "starting_structure": "a calculated one from the Alexandria database"}, "ground_state": {"method": "r²SCAN", "program": "dft", "energy_above_hull_meV_per_atom": 18, "magnetic_order": "none"}, "notes_on_the_results": {"notes": ["By Löwdin's projections, In's p orbital along the axis of Vzz holds 0.70 electrons, and the two across it 0.93 each on average. These counts move charge from anions to cations, so they compare only between sites with like neighbours, and to about 0.03 electron. In our tests such counts followed large changes of a gradient, but not always those of about 10%.", "At Ca1, Ca2 and Sn, a coarser mesh of k-points may change the gradient by up to a quarter, or by 0.04 × 10²¹ V/m² where it is small."]}, "run_times": {"this_property": ["r²SCAN single point with electric field gradients, 2 runs (8 atoms): 11 s (756 k-points) and 24 s (1,584 k-points) on 16 vCPUs (AMD EPYC).", "r²SCAN single point (8 atoms, 378 k-points): 12 s on 16 vCPUs (AMD EPYC).", "Together these used 13 vCPU-minutes."]}}